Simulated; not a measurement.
{"formula": "InBi", "space_group": "P4/nmm", "property": "phonon spectrum", "method": {"name": "harmonic phonons by finite displacements in r²SCAN+rVV10", "program": "The DFT code for the forces and phonopy 4.13 for the interpolation, with our own scripts for the force constants and sums", "known_error": "In our tests on crystals that r²SCAN makes metals without moments, the entropy at 298 K was typically 2% from the measured one and at worst 13% too low (13 crystals), the highest optical frequency at Γ, without any longitudinal shift, typically 4% and at worst 14% (14), and the zone's boundary wasn't tested."}, "notes": ["The force constants are from frozen waves at 7 distinct wavevectors, on a superlattice that is at least 13 Å across.", "The electrons are smeared by 0.15 eV, which weakens any anomaly that comes from the Fermi surface.", "The sums over the modes are given whether or not the crystal survives to each temperature, and leave out anharmonicity, thermal expansion and the electrons' part.", "The k-points can move a metal's low modes far: in our tests a denser mesh raised one by half in one metal, and made a large imaginary one real in another.", "An instability that the Fermi surface causes between the calculated wavevectors could be missed, as could a weak one to a uniform strain.", "The Debye temperature is that of a Debye spectrum with the same mean frequency, and can lie far from the usual one, which rests on the sound waves.", "The dispersion's lines are in the reciprocal axes of the conventional cell, and run from Γ up to the wave that doubles the primitive cell. A point with * is interpolated, which is least sure for the lowest branches, and can make a real mode imaginary.", "The vibrations are calculated without spin–orbit coupling, which can shift them with such heavy atoms.", "The remaining notes are on the crystal's structure and ground state.", "A real form can lie above another if it is made at high pressure or temperature. DFT can also misrank two forms, as r²SCAN puts rutile above anatase, and hcp Co above bcc."], "caution": "The crystal's structure or ground state is in some doubt; see the notes after the results.", "structure": {"origin_choice": 2, "cell": {"a": 4.863, "c": 5.157}, "sites": [["In", "2a", 0.75, 0.25, 0], ["Bi", "2c", 0.25, 0.25, 0.3667]], "relaxed_in": "r²SCAN+rVV10", "starting_structure": "a measured one from the Crystallography Open Database"}, "values": {"has_imaginary_modes": false, "highest_frequency_cm-1": 135, "optical_frequencies_at_gamma_cm-1": [41, 41, 76, 84, 84, 87, 115, 115, 135], "frequencies_at_zone_boundary_cm-1": {"Z": [27, 27, 35, 38, 38, 83, 83, 85, 89, 118, 118, 118], "R": [27, 27, 41, 41, 59, 59, 96, 96, 100, 100, 118, 118], "M": [29, 29, 59, 59, 67, 67, 70, 70, 105, 105, 126, 126], "X": [35, 35, 45, 45, 62, 62, 99, 99, 104, 104, 117, 117], "A": [36, 36, 52, 52, 61, 61, 67, 67, 110, 110, 131, 131]}, "dispersion_cm-1": {"(ζ, 0, 0)": {"ζ = 0": [0, 0, 0, 41, 41, 76, 84, 84, 87, 115, 115, 135], "ζ = 1/8*": [10, 10, 21, 41, 44, 74, 85, 86, 91, 114, 114, 133], "ζ = 1/4*": [20, 23, 38, 41, 51, 70, 86, 91, 99, 111, 112, 129], "ζ = 3/8*": [28, 35, 39, 47, 57, 66, 91, 98, 106, 108, 109, 124], "ζ = 1/2": [35, 35, 45, 45, 62, 62, 99, 99, 104, 104, 117, 117]}, "(ζ, ζ, 0)": {"ζ = 0": [0, 0, 0, 41, 41, 76, 84, 84, 87, 115, 115, 135], "ζ = 1/8*": [12, 14, 29, 43, 45, 73, 80, 91, 94, 111, 116, 132], "ζ = 1/4*": [21, 30, 46, 50, 53, 71, 76, 98, 99, 110, 114, 128], "ζ = 3/8*": [26, 32, 54, 59, 60, 69, 70, 82, 103, 108, 122, 127], "ζ = 1/2": [29, 29, 59, 59, 67, 67, 70, 70, 105, 105, 126, 126]}, "(0, 0, ζ)": {"ζ = 0": [0, 0, 0, 41, 41, 76, 84, 84, 87, 115, 115, 135], "ζ = 1/8*": [9, 9, 18, 41, 41, 76, 83, 83, 87, 115, 115, 133], "ζ = 1/4*": [17, 17, 30, 41, 41, 77, 83, 83, 88, 116, 116, 128], "ζ = 3/8*": [24, 24, 35, 40, 40, 82, 83, 83, 88, 117, 117, 122], "ζ = 1/2": [27, 27, 35, 38, 38, 83, 83, 85, 89, 118, 118, 118]}}, "density_of_states": {"bin_width_cm-1": 10, "percent_of_modes": [0, 1, 7, 11, 13, 7, 8, 6, 6, 7, 12, 10, 9, 1]}, "mean_frequency_cm-1": 74, "mean_frequency_by_element_cm-1": {"In": 86, "Bi": 62}, "debye_temperature_of_the_mean_frequency_K": 142, "widest_gap_cm-1": 0, "zero_point_energy_meV_per_atom": 13.8, "vibrational_free_energy_meV_per_atom": {"50 K": 11, "100 K": 0, "200 K": -38, "298 K": -89, "600 K": -287, "1000 K": -611}, "vibrational_entropy_J_per_K_mol_atoms": {"50 K": 13.9, "100 K": 27.9, "200 K": 44.2, "298 K": 53.9, "600 K": 71.2, "1000 K": 84.0}, "isochoric_heat_capacity_J_per_K_mol_atoms": {"50 K": 17.1, "100 K": 22.4, "200 K": 24.2, "298 K": 24.6, "600 K": 24.9, "1000 K": 24.9}, "isochoric_specific_heat_at_298_K_J_per_g_K": 0.152, "mean_on_site_force_constant_N_per_m": {"In": 57, "Bi": 59}, "rms_displacement_along_one_axis_at_298_K_Å": {"In": 0.145, "Bi": 0.143}, "rms_displacement_along_one_axis_at_0_K_Å": {"In": 0.047, "Bi": 0.041}, "rms_displacement_by_axis_at_298_K_Å": {"In": {"c": 0.159, "perpendicular to c": 0.137}, "Bi": {"c": 0.133, "perpendicular to c": 0.148}}}, "measured": ["Measured: Debye temperature 139.8 K (calorimetric, low-temperature specific heat).", "Measured: Debye temperature 140 K (B10 tetragonal, calorimetric, low-temperature limit)."], "ground_state": {"method": "r²SCAN+rVV10", "program": "dft", "energy_above_hull_meV_per_atom": 12, "magnetic_order": "none"}, "notes_on_the_results": {"notes": ["The zone's boundary is listed only where a wave doubles the cell. The softest mode there has 80% of its kinetic energy on Bi and 20% on In, and moves the atoms mostly perpendicular to c. Bi moves furthest.", "The spectrum has no gap wider than 6 cm⁻¹.", "The remaining notes are on the crystal's structure and ground state.", "Its cell's c ends 8% longer than in the measured structure from which it began, which is beyond the usual error.", "The crystal lies 12 meV per atom above another structure of this formula, one from the Materials Project in space group F-43m.", "Spin–orbit coupling takes the ground state's density of states at the Fermi level from 0.23 to 0.16 per eV per atom."]}, "run_times": {"this_property": ["r²SCAN+rVV10 single point (4 atoms, 1,152 k-points): 15 s on 4 vCPUs (AMD EPYC).", "r²SCAN+rVV10 single point, 17 runs: from 20 s (4 atoms, 1,152 k-points) to 3.0 min (16 atoms, 288 k-points) on 16 vCPUs, summing to 18 min.", "phonopy, phonon spectrum and thermal properties from given force constants (4 atoms): 1 s on 4 vCPUs (AMD EPYC).", "phonopy, phonon density of states from given force constants (4 atoms): 1 s on 4 vCPUs (AMD EPYC).", "phonopy, phonon dispersion from given force constants (4 atoms): 1 s on 4 vCPUs (AMD EPYC).", "Together these used 4.9 vCPU-hours."]}}